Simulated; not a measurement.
{"formula": "Ni3RhGe2", "space_group": "Pmc2_1", "property": "electric field gradients and quadrupole couplings", "method": {"name": "r²SCAN", "program": "our DFT code", "known_error": "In our tests on 74 crystals, 83 quadrupole couplings of various elements lay typically 10% from the measured ones, and within 25% four times in five, though small ones can be far off."}, "notes": ["The gradients are for atoms at rest. Vzz is the tensor's principal value of largest size. A coupling is the size of eQVzz/h, for the isotope's tabulated quadrupole moment Q (Stone, IAEA, INDC(NDS)-0833, 2021). A site's number counts its element's sites in the structure's order."], "caution": "Some of these results are doubtful; see the notes after them.", "structure": {"cell": {"a": 3.703, "b": 7.119, "c": 5.623}, "sites": [["Ni", "2a", 0, 0.0658, 0], ["Ni", "2a", 0, 0.3026, 0.3991], ["Ni", "2b", 0.5, 0.1877, 0.6929], ["Rh", "2b", 0.5, 0.4321, 0.0859], ["Ge", "2a", 0, 0.3718, 0.8033], ["Ge", "2b", 0.5, 0.1224, 0.2858]], "relaxed_in": "r²SCAN", "starting_structure": "a calculated one from the Alexandria database"}, "values": {"sites": {"Ni1": {"Vzz_1e21_V_per_m2": -2.07, "asymmetry": 0.4, "isotope": "61Ni", "quadrupole_coupling_size_MHz": 8.11, "highest_NQR_line_MHz": 4.16}, "Ni2": {"Vzz_1e21_V_per_m2": 1.1, "asymmetry": 0.17, "isotope": "61Ni", "quadrupole_coupling_size_MHz": 4.32, "highest_NQR_line_MHz": 2.17}, "Ni3": {"Vzz_1e21_V_per_m2": -0.73, "asymmetry": 0.4, "isotope": "61Ni", "quadrupole_coupling_size_MHz": 2.84, "highest_NQR_line_MHz": 1.46}, "Rh": {"Vzz_1e21_V_per_m2": -1.69, "asymmetry": 0.53}, "Ge1": {"Vzz_1e21_V_per_m2": 4.3, "asymmetry": 0.35, "Vzz_axis": "at 49° to its shortest bond (to Ni)", "isotope": "73Ge", "quadrupole_coupling_size_MHz": 20.4, "highest_NQR_line_MHz": 3.36}, "Ge2": {"Vzz_1e21_V_per_m2": 4.99, "asymmetry": 0.94, "Vzz_axis": "at 86° to its shortest bond (to Ni)", "isotope": "73Ge", "quadrupole_coupling_size_MHz": 23.7, "highest_NQR_line_MHz": 3.64}}}, "ground_state": {"method": "r²SCAN", "program": "our DFT code", "energy_above_hull_meV_per_atom": 4, "magnetic_order": "none"}, "notes_on_the_results": {"notes": ["By Löwdin's projections, Ge1's p orbital along the axis of Vzz holds 0.99 electrons, and the two across it 1.03 each on average; Ge2's p orbital along the axis of Vzz holds 1.01 electrons, and the two across it 1.08 each on average. These counts move charge from anions to cations, so they compare only between sites with like neighbours, and to about 0.03 electron. In our tests an imbalance of under 0.2 electron followed the gradient poorly.", "The gradient at Ni1, Ni2 and Ni3 is less sure than the known error says. In our repeats of gradients over 0.3 × 10²¹ V/m² that passed our other checks, our DFT code's and VASP's sizes differed by over a quarter at 17 of 48 sites of Ni and 12 of 44 of Ir, against 4% of all others.", "At Ni1, Ni2, Ni3 and Rh, a coarser mesh of k-points may change the gradient by up to a quarter, or by 0.04 × 10²¹ V/m² where it is small.", "Where the asymmetry is near 1, Vzz's sign and axis say little."]}, "run_times": {"this_property": ["Our DFT code, r²SCAN single point with electric field gradients (12 atoms, 1,260 k-points): 48 s on 16 vCPUs (AMD EPYC).", "Our DFT code, r²SCAN single point with electric field gradients (12 atoms, 600 k-points): 86 s on 4 vCPUs (Intel Xeon).", "Our DFT code, r²SCAN single point (12 atoms, 600 k-points): 2.3 min on 4 vCPUs (AMD EPYC).", "Together these used 28 vCPU-minutes."]}}